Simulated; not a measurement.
{"material": "amorphous Hf₀.₈Al₀.₂O₁.₃₈N₀.₃₅ on 4H-SiC", "family": "amorphous insulators on GaN and silicon carbide", "design": {"channel": "4H-SiC", "host": "Hf", "guest": "Al", "share": 0.2, "nitrogen": 0.2}, "what": "one periodic stack of amorphous Hf₀.₈Al₀.₂O₁.₃₈N₀.₃₅ and 4H-SiC(0001), with two interfaces", "formula": "Al7Hf29C120H24N15O58Si120", "method": "Quenched from the melt with the learned potential PET-MAD, and partly relaxed in r²SCAN with the channel's inner planes held. The barriers use this stack's line-up, HSE06 edges for the channel, and dielectric-dependent PBE0 edges for the vibrating glass. The channel is two mirrored halves, whose backs are capped with hydrogen and face each other across a gap.", "check_against_measurements": {"summary": "Barriers for holes were compared with 18 photoemission values from three groups, mostly of simple oxides on GaN. A change of insulator within one group's values was 0.63 eV off, against 1.03 eV for predicting no change, but among the metal oxides alone it was hardly better than predicting no change. Barriers for electrons failed the same check (1.6 eV off, no better than no change), and oxynitrides, the interface's own dipole and the other properties are unchecked.", "properties": {"barrier for holes": {"bar": "missed, with an error in a change of 0.63 eV, where 0.5 was allowed and predicting no change gives 1.03", "least_change_taken_as_resolved": "0.65 eV"}}, "failed": {"barrier for electrons": "an error in a change of 1.63 eV, against a bar of 0.50 and 1.60 for predicting no change"}}, "known_limit": "Against 12 measured cases on GaN and SiC, ten of this method's conduction edges were within about 0.8 eV, as often high as low. MgO's was about 3 eV too low, and that of an oxide of Al and Ti 1.5 eV too high. So a change in the barrier for electrons between insulators was no better than predicting none.", "caveats": ["By our own rule, a cell is partly crystallised if its cations' strongest Bragg peak is over half a perfect crystal's. Glassy ones have 0.15 to 0.4 of it, and some lie between.", "The hybrid's gaps of these glasses can miss those of real films by about 2 eV either way. Silica's is 9.9 eV against a measured 8.9 (Afanas'ev and Stesmans, 2000), and MgO's barriers on GaN are 2.3 eV for holes and 0.1 for electrons, against a measured 1.2 and 2.8 (Supardan and colleagues, 2019)."], "against_photoemission": "This very pair wasn't compared. In the check's HfO₂ on 4H-SiC, the insulator's conduction edge over the channel's valence edge is 0.23 eV above one group's measured value, and the barrier for holes is 0.57 eV above one group's measured value. Nitrogen moves the valence edge, and this design may miss by another amount.", "quench_ps": 13.8, "partly_crystallised": false, "strongest_bragg_peak_of_the_cations": 0.344, "barriers_ev": {"electrons": 0.92, "holes": 0.813}, "r2scan_gap_at_one_k_point_ev": 2.256, "largest_force_left_ev_angstrom": 0.052, "structure_from_learned_potential": {"lattice_angstrom": [[9.228, 5.328, 0.0], [-9.228, 5.328, 0.0], [0.0, 0.0, 43.495]], "sites_fractional": [["Si", 0.997, 0.5012, 0.6301], ["Si", 0.1724, 0.8389, 0.6321], ["Si", 0.0001, 0.0013, 0.6319], ["Si", 0.1581, 0.3345, 0.6329], ["Si", 0.3291, 0.6679, 0.6303], ["Si", 0.3336, 0.171, 0.6285], ["Si", 0.4942, 0.5022, 0.6271], ["Si", 0.6622, 0.829, 0.6301], ["Si", 0.4997, 0.0029, 0.6309], ["Si", 0.6655, 0.3335, 0.627], ["Si", 0.8297, 0.6657, 0.6311], ["Si", 0.8295, 0.1677, 0.6294], ["C", 0.1651, 0.67, 0.6164], ["C", 0.3346, 0.0037, 0.6157], ["C", 0.1642, 0.1696, 0.6168], ["C", 0.3254, 0.4999, 0.6158], ["C", 0.4974, 0.8346, 0.6164], ["C", 0.4991, 0.3366, 0.6144], ["C", 0.665, 0.6664, 0.6147], ["C", 0.8318, 0.9993, 0.6172], ["C", 0.6641, 0.1655, 0.6147], ["C", 0.8319, 0.5018, 0.6154], ["C", 0.0012, 0.8347, 0.6178], ["C", 0.9957, 0.3334, 0.6156], ["Si", 0.1665, 0.6675, 0.5725], ["Si", 0.3334, 0.0002, 0.5722], ["Si", 0.1657, 0.1673, 0.5727], ["Si", 0.331, 0.4997, 0.5722], ["Si", 0.4994, 0.8335, 0.5725], ["Si", 0.4997, 0.3339, 0.5713], ["Si", 0.6668, 0.6668, 0.5718], ["Si", 0.8334, 0.9997, 0.5727], ["Si", 0.6661, 0.1659, 0.5716], ["Si", 0.8334, 0.5007, 0.572], ["Si", 0.0006, 0.8337, 0.5731], ["Si", 0.9997, 0.3334, 0.5723], ["C", 0.1667, 0.5, 0.5578], ["C", 0.3333, 0.8333, 0.5578], ["C", 0.1667, 1.0, 0.5578], ["C", 0.3333, 0.3333, 0.5578], ["C", 0.5, 0.6667, 0.5578], ["C", 0.5, 0.1667, 0.5578], ["C", 0.6667, 0.5, 0.5578], ["C", 0.8333, 0.8333, 0.5578], ["C", 0.6667, 1.0, 0.5578], ["C", 0.8333, 0.3333, 0.5578], ["C", 0.0, 0.6667, 0.5578], ["C", 0.0, 0.1667, 0.5578], ["Si", 0.1667, 0.5, 0.5143], ["Si", 0.3333, 0.8333, 0.5143], ["Si", 0.1667, 1.0, 0.5143], ["Si", 0.3333, 0.3333, 0.5143], ["Si", 0.5, 0.6667, 0.5143], ["Si", 0.5, 0.1667, 0.5143], ["Si", 0.6667, 0.5, 0.5143], ["Si", 0.8333, 0.8333, 0.5143], ["Si", 0.6667, 1.0, 0.5143], ["Si", 0.8333, 0.3333, 0.5143], ["Si", 0.0, 0.6667, 0.5143], ["Si", 0.0, 0.1667, 0.5143], ["C", 0.1667, 0.6667, 0.4998], ["C", 0.3333, 0.0, 0.4998], ["C", 0.1667, 0.1667, 0.4998], ["C", 0.3333, 0.5, 0.4998], ["C", 0.5, 0.8333, 0.4998], ["C", 0.5, 0.3333, 0.4998], ["C", 0.6667, 0.6667, 0.4998], ["C", 0.8333, 0.0, 0.4998], ["C", 0.6667, 0.1667, 0.4998], ["C", 0.8333, 0.5, 0.4998], ["C", 0.0, 0.8333, 0.4998], ["C", 0.0, 0.3333, 0.4998], ["Si", 0.1667, 0.6667, 0.4564], ["Si", 0.3333, 0.0, 0.4564], ["Si", 0.1667, 0.1667, 0.4564], ["Si", 0.3333, 0.5, 0.4564], ["Si", 0.5, 0.8333, 0.4564], ["Si", 0.5, 0.3333, 0.4564], ["Si", 0.6667, 0.6667, 0.4564], ["Si", 0.8333, 0.0, 0.4564], ["Si", 0.6667, 0.1667, 0.4564], ["Si", 0.8333, 0.5, 0.4564], ["Si", 0.0, 0.8333, 0.4564], ["Si", 0.0, 0.3333, 0.4564], ["C", 1.0, 0.5, 0.442], ["C", 0.1667, 0.8333, 0.442], ["C", 0.0, 0.0, 0.442], ["C", 0.1667, 0.3333, 0.442], ["C", 0.3333, 0.6667, 0.442], ["C", 0.3333, 0.1667, 0.442], ["C", 0.5, 0.5, 0.442], ["C", 0.6667, 0.8333, 0.442], ["C", 0.5, 1.0, 0.442], ["C", 0.6667, 0.3333, 0.442], ["C", 0.8333, 0.6667, 0.442], ["C", 0.8333, 0.1667, 0.442], ["Si", 1.0, 0.5, 0.3985], ["Si", 0.1667, 0.8333, 0.3985], ["Si", 0.0, 0.0, 0.3985], ["Si", 0.1667, 0.3333, 0.3985], ["Si", 0.3333, 0.6667, 0.3985], ["Si", 0.3333, 0.1667, 0.3985], ["Si", 0.5, 0.5, 0.3985], ["Si", 0.6667, 0.8333, 0.3985], ["Si", 0.5, 1.0, 0.3985], ["Si", 0.6667, 0.3333, 0.3985], ["Si", 0.8333, 0.6667, 0.3985], ["Si", 0.8333, 0.1667, 0.3985], ["C", 0.1667, 0.6667, 0.384], ["C", 0.3333, 0.0, 0.384], ["C", 0.1667, 0.1667, 0.384], ["C", 0.3333, 0.5, 0.384], ["C", 0.5, 0.8333, 0.384], ["C", 0.5, 0.3333, 0.384], ["C", 0.6667, 0.6667, 0.384], ["C", 0.8333, 0.0, 0.384], ["C", 0.6667, 0.1667, 0.384], ["C", 0.8333, 0.5, 0.384], ["C", 0.0, 0.8333, 0.384], ["C", 0.0, 0.3333, 0.384], ["H", 0.1667, 0.6667, 0.3594], ["H", 0.3333, 0.0, 0.3594], ["H", 0.1667, 0.1667, 0.3594], ["H", 0.3333, 0.5, 0.3594], ["H", 0.5, 0.8333, 0.3594], ["H", 0.5, 0.3333, 0.3594], ["H", 0.6667, 0.6667, 0.3594], ["H", 0.8333, 0.0, 0.3594], ["H", 0.6667, 0.1667, 0.3594], ["H", 0.8333, 0.5, 0.3594], ["H", 0.0, 0.8333, 0.3594], ["H", 0.0, 0.3333, 0.3594], ["Si", 0.0011, 0.5046, 0.0], ["Si", 0.1678, 0.8377, 0.0009], ["Si", 0.9995, 0.0025, 0.9993], ["Si", 0.1694, 0.341, 0.9976], ["Si", 0.3336, 0.6703, 0.9999], ["Si", 0.3375, 0.1715, 0.9999], ["Si", 0.501, 0.5034, 0.0001], ["Si", 0.6621, 0.8363, 0.9999], ["Si", 0.4997, 0.0051, 0.0014], ["Si", 0.6704, 0.3431, 0.0001], ["Si", 0.8389, 0.6727, 0.002], ["Si", 0.8336, 0.1714, 0.9992], ["C", 0.1676, 0.6698, 0.0143], ["C", 0.3343, 0.0039, 0.0151], ["C", 0.1675, 0.1716, 0.013], ["C", 0.3343, 0.5045, 0.014], ["C", 0.4988, 0.8368, 0.0143], ["C", 0.5016, 0.3379, 0.0148], ["C", 0.6683, 0.6719, 0.0137], ["C", 0.8314, 0.0021, 0.0135], ["C", 0.6675, 0.1718, 0.014], ["C", 0.8371, 0.5055, 0.0153], ["C", 0.0027, 0.8395, 0.0154], ["C", 0.0014, 0.3373, 0.0134], ["Si", 0.1667, 0.6668, 0.0579], ["Si", 0.3335, 0.0009, 0.0583], ["Si", 0.1667, 0.1678, 0.0572], ["Si", 0.333, 0.5002, 0.0576], ["Si", 0.4998, 0.8337, 0.0581], ["Si", 0.5, 0.334, 0.0579], ["Si", 0.6668, 0.6677, 0.0578], ["Si", 0.833, 0.0002, 0.0575], ["Si", 0.6669, 0.1676, 0.0577], ["Si", 0.8342, 0.5007, 0.0583], ["Si", 0.0007, 0.8349, 0.0584], ["Si", 0.0005, 0.3339, 0.0574], ["C", 0.1667, 0.5, 0.0722], ["C", 0.3333, 0.8333, 0.0722], ["C", 0.1667, 1.0, 0.0722], ["C", 0.3333, 0.3333, 0.0722], ["C", 0.5, 0.6667, 0.0722], ["C", 0.5, 0.1667, 0.0722], ["C", 0.6667, 0.5, 0.0722], ["C", 0.8333, 0.8333, 0.0722], ["C", 0.6667, 1.0, 0.0722], ["C", 0.8333, 0.3333, 0.0722], ["C", 0.0, 0.6667, 0.0722], ["C", 0.0, 0.1667, 0.0722], ["Si", 0.1667, 0.5, 0.1158], ["Si", 0.3333, 0.8333, 0.1158], ["Si", 0.1667, 1.0, 0.1158], ["Si", 0.3333, 0.3333, 0.1158], ["Si", 0.5, 0.6667, 0.1158], ["Si", 0.5, 0.1667, 0.1158], ["Si", 0.6667, 0.5, 0.1158], ["Si", 0.8333, 0.8333, 0.1158], ["Si", 0.6667, 1.0, 0.1158], ["Si", 0.8333, 0.3333, 0.1158], ["Si", 0.0, 0.6667, 0.1158], ["Si", 0.0, 0.1667, 0.1158], ["C", 0.1667, 0.6667, 0.1303], ["C", 0.3333, 0.0, 0.1303], ["C", 0.1667, 0.1667, 0.1303], ["C", 0.3333, 0.5, 0.1303], ["C", 0.5, 0.8333, 0.1303], ["C", 0.5, 0.3333, 0.1303], ["C", 0.6667, 0.6667, 0.1303], ["C", 0.8333, 0.0, 0.1303], ["C", 0.6667, 0.1667, 0.1303], ["C", 0.8333, 0.5, 0.1303], ["C", 0.0, 0.8333, 0.1303], ["C", 0.0, 0.3333, 0.1303], ["Si", 0.1667, 0.6667, 0.1737], ["Si", 0.3333, 0.0, 0.1737], ["Si", 0.1667, 0.1667, 0.1737], ["Si", 0.3333, 0.5, 0.1737], ["Si", 0.5, 0.8333, 0.1737], ["Si", 0.5, 0.3333, 0.1737], ["Si", 0.6667, 0.6667, 0.1737], ["Si", 0.8333, 0.0, 0.1737], ["Si", 0.6667, 0.1667, 0.1737], ["Si", 0.8333, 0.5, 0.1737], ["Si", 0.0, 0.8333, 0.1737], ["Si", 0.0, 0.3333, 0.1737], ["C", 1.0, 0.5, 0.188], ["C", 0.1667, 0.8333, 0.188], ["C", 0.0, 0.0, 0.188], ["C", 0.1667, 0.3333, 0.188], ["C", 0.3333, 0.6667, 0.188], ["C", 0.3333, 0.1667, 0.188], ["C", 0.5, 0.5, 0.188], ["C", 0.6667, 0.8333, 0.188], ["C", 0.5, 1.0, 0.188], ["C", 0.6667, 0.3333, 0.188], ["C", 0.8333, 0.6667, 0.188], ["C", 0.8333, 0.1667, 0.188], ["Si", 1.0, 0.5, 0.2316], ["Si", 0.1667, 0.8333, 0.2316], ["Si", 0.0, 0.0, 0.2316], ["Si", 0.1667, 0.3333, 0.2316], ["Si", 0.3333, 0.6667, 0.2316], ["Si", 0.3333, 0.1667, 0.2316], ["Si", 0.5, 0.5, 0.2316], ["Si", 0.6667, 0.8333, 0.2316], ["Si", 0.5, 1.0, 0.2316], ["Si", 0.6667, 0.3333, 0.2316], ["Si", 0.8333, 0.6667, 0.2316], ["Si", 0.8333, 0.1667, 0.2316], ["C", 0.1667, 0.6667, 0.2461], ["C", 0.3333, 0.0, 0.2461], ["C", 0.1667, 0.1667, 0.2461], ["C", 0.3333, 0.5, 0.2461], ["C", 0.5, 0.8333, 0.2461], ["C", 0.5, 0.3333, 0.2461], ["C", 0.6667, 0.6667, 0.2461], ["C", 0.8333, 0.0, 0.2461], ["C", 0.6667, 0.1667, 0.2461], ["C", 0.8333, 0.5, 0.2461], ["C", 0.0, 0.8333, 0.2461], ["C", 0.0, 0.3333, 0.2461], ["H", 0.1667, 0.6667, 0.2707], ["H", 0.3333, 0.0, 0.2707], ["H", 0.1667, 0.1667, 0.2707], ["H", 0.3333, 0.5, 0.2707], ["H", 0.5, 0.8333, 0.2707], ["H", 0.5, 0.3333, 0.2707], ["H", 0.6667, 0.6667, 0.2707], ["H", 0.8333, 0.0, 0.2707], ["H", 0.6667, 0.1667, 0.2707], ["H", 0.8333, 0.5, 0.2707], ["H", 0.0, 0.8333, 0.2707], ["H", 0.0, 0.3333, 0.2707], ["O", 0.3445, 0.0017, 0.7218], ["Hf", 0.6958, 0.1904, 0.8651], ["O", 0.8121, 0.1655, 0.6676], ["Hf", 0.9299, 0.1221, 0.7034], ["O", 0.4767, 0.8257, 0.8253], ["Hf", 0.2004, 0.0409, 0.7009], ["N", 0.0442, 0.3535, 0.9003], ["O", 0.3612, 0.2486, 0.7225], ["N", 0.6834, 0.3615, 0.9616], ["O", 0.163, 0.1742, 0.9101], ["O", 0.0984, 0.1202, 0.7256], ["O", 0.0451, 0.842, 0.7189], ["Hf", 0.126, 0.0079, 0.8128], ["O", 0.9513, 0.9925, 0.8371], ["O", 0.3452, 0.1848, 0.6665], ["N", 0.7365, 0.6306, 0.9102], ["Hf", 0.3567, 0.353, 0.9341], ["Hf", 0.107, 0.4893, 0.7028], ["N", 0.3729, 0.4692, 0.8933], ["O", 0.2018, 0.484, 0.7794], ["O", 0.3345, 0.6788, 0.9615], ["O", 0.5943, 0.5611, 0.7153], ["N", 0.9914, 0.9922, 0.959], ["O", 0.7464, 0.3311, 0.9047], ["O", 0.2518, 0.7528, 0.7795], ["Hf", 0.3542, 0.085, 0.8684], ["O", 0.2537, 0.1793, 0.8497], ["O", 0.5213, 0.1277, 0.8401], ["Al", 0.1911, 0.7601, 0.8759], ["O", 0.7658, 0.9762, 0.7899], ["O", 0.4779, 0.4965, 0.6649], ["N", 0.0145, 0.3078, 0.7302], ["O", 0.4038, 0.3758, 0.771], ["O", 0.0856, 0.1582, 0.7888], ["Hf", 0.1943, 0.3031, 0.7545], ["O", 0.8189, 0.6599, 0.6682], ["O", 0.2151, 0.9226, 0.9001], ["O", 0.4959, 0.5023, 0.9626], ["Hf", 0.4897, 0.6656, 0.6964], ["N", 0.5253, 0.7127, 0.7679], ["Al", 0.6602, 0.1707, 0.6885], ["Hf", 0.5602, 0.1931, 0.9325], ["O", 0.0083, 0.0083, 0.6703], ["O", 0.9447, 0.5084, 0.7301], ["N", 0.2337, 0.8982, 0.8423], ["O", 0.9985, 0.5025, 0.667], ["Hf", 0.9785, 0.172, 0.931], ["O", 0.6214, 0.2741, 0.7188], ["Hf", 0.3814, 0.9239, 0.8066], ["Hf", 0.4674, 0.1892, 0.7578], ["Hf", 0.598, 0.5505, 0.7642], ["O", 0.4976, 0.0045, 0.9626], ["O", 0.8525, 0.6805, 0.9643], ["Hf", 0.0442, 0.7109, 0.7551], ["O", 0.4792, 0.8331, 0.7167], ["O", 0.022, 0.601, 0.9039], ["N", 0.3483, 0.1696, 0.96], ["Al", 0.818, 0.9518, 0.8654], ["O", 0.3098, 0.5238, 0.7242], ["N", 0.1754, 0.3561, 0.9573], ["N", 0.7903, 0.9152, 0.7213], ["O", 0.2061, 0.6963, 0.7236], ["Hf", 0.6302, 0.7923, 0.8107], ["O", 0.0059, 0.5152, 0.9612], ["O", 0.1337, 0.5936, 0.8527], ["O", 0.6895, 0.6302, 0.8058], ["O", 0.537, 0.0414, 0.7706], ["Hf", 0.0586, 0.4688, 0.8124], ["O", 0.1351, 0.3343, 0.6703], ["Hf", 0.836, 0.7587, 0.709], ["O", 0.3277, 0.6696, 0.669], ["O", 0.6105, 0.4364, 0.8513], ["Hf", 0.8236, 0.3247, 0.7514], ["Al", 0.9823, 0.4594, 0.876], ["O", 0.8375, 0.1704, 0.9616], ["Hf", 0.1893, 0.3077, 0.872], ["N", 0.5497, 0.0349, 0.9012], ["Al", 0.9223, 0.1354, 0.8118], ["Hf", 0.1754, 0.0022, 0.938], ["Hf", 0.485, 0.8652, 0.9291], ["Hf", 0.6465, 0.9369, 0.7485], ["O", 0.0394, 0.847, 0.7855], ["O", 0.783, 0.0817, 0.847], ["O", 0.6529, 0.3151, 0.6648], ["Hf", 0.1645, 0.5345, 0.9311], ["O", 0.6426, 0.8316, 0.9602], ["O", 0.0719, 0.3068, 0.8359], ["O", 0.508, 0.0134, 0.6695], ["O", 0.2073, 0.864, 0.6697], ["O", 0.444, 0.2445, 0.9047], ["Al", 0.3351, 0.8547, 0.699], ["Hf", 0.8, 0.8177, 0.9361], ["O", 0.321, 0.0805, 0.7902], ["O", 0.8167, 0.6562, 0.7483], ["Hf", 0.7496, 0.4709, 0.8162], ["O", 0.6448, 0.8012, 0.6671], ["N", 0.8512, 0.3873, 0.8448], ["Hf", 0.8266, 0.5193, 0.9318], ["O", 0.1695, 0.8453, 0.9635], ["N", 0.8431, 0.9792, 0.9061], ["O", 0.7395, 0.1338, 0.7229], ["O", 0.3053, 0.7266, 0.9049], ["Al", 0.3198, 0.6495, 0.7573], ["O", 0.8985, 0.2748, 0.7902], ["Hf", 0.588, 0.5693, 0.8768], ["O", 0.9483, 0.5547, 0.7914], ["O", 0.6695, 0.7712, 0.858], ["N", 0.6549, 0.3619, 0.7773], ["Hf", 0.5166, 0.3597, 0.6923]]}, "structure_after_r2scan": {"lattice_angstrom": [[9.228, 5.328, 0.0], [-9.228, 5.328, 0.0], [0.0, 0.0, 43.495]], "sites_fractional": [["Si", 0.9977, 0.4987, 0.6303], ["Si", 0.1719, 0.8362, 0.6316], ["Si", 0.0001, 0.9993, 0.6315], ["Si", 0.16, 0.333, 0.6324], ["Si", 0.3304, 0.6658, 0.6303], ["Si", 0.3329, 0.1674, 0.6284], ["Si", 0.495, 0.4992, 0.6275], ["Si", 0.6614, 0.8265, 0.6298], ["Si", 0.5, 0.0003, 0.6308], ["Si", 0.666, 0.3314, 0.6276], ["Si", 0.8302, 0.6639, 0.6308], ["Si", 0.8302, 0.166, 0.6297], ["C", 0.1657, 0.6675, 0.6164], ["C", 0.3348, 0.0013, 0.6155], ["C", 0.1647, 0.1676, 0.6166], ["C", 0.3275, 0.4987, 0.6157], ["C", 0.4973, 0.8329, 0.6161], ["C", 0.4992, 0.3337, 0.6146], ["C", 0.665, 0.6641, 0.6147], ["C", 0.8315, 0.9974, 0.6172], ["C", 0.6648, 0.1641, 0.6149], ["C", 0.8322, 0.4995, 0.6155], ["C", 0.0011, 0.8328, 0.6175], ["C", 0.9964, 0.3314, 0.6155], ["Si", 0.1666, 0.6671, 0.5727], ["Si", 0.3336, 0.9998, 0.5722], ["Si", 0.1658, 0.167, 0.5727], ["Si", 0.3314, 0.4996, 0.5723], ["Si", 0.4992, 0.8333, 0.5725], ["Si", 0.4999, 0.3335, 0.5715], ["Si", 0.6666, 0.6662, 0.5719], ["Si", 0.8333, 0.9995, 0.5728], ["Si", 0.6663, 0.1657, 0.5718], ["Si", 0.8334, 0.5001, 0.5722], ["Si", 0.0006, 0.8333, 0.5731], ["Si", 0.9995, 0.3328, 0.5724], ["C", 0.1667, 0.5, 0.5578], ["C", 0.3333, 0.8333, 0.5578], ["C", 0.1667, 1.0, 0.5578], ["C", 0.3333, 0.3333, 0.5578], ["C", 0.5, 0.6667, 0.5578], ["C", 0.5, 0.1667, 0.5578], ["C", 0.6667, 0.5, 0.5578], ["C", 0.8333, 0.8333, 0.5578], ["C", 0.6667, 1.0, 0.5578], ["C", 0.8333, 0.3333, 0.5578], ["C", 0.0, 0.6667, 0.5578], ["C", 0.0, 0.1667, 0.5578], ["Si", 0.1667, 0.5, 0.5143], ["Si", 0.3333, 0.8333, 0.5143], ["Si", 0.1667, 1.0, 0.5143], ["Si", 0.3333, 0.3333, 0.5143], ["Si", 0.5, 0.6667, 0.5143], ["Si", 0.5, 0.1667, 0.5143], ["Si", 0.6667, 0.5, 0.5143], ["Si", 0.8333, 0.8333, 0.5143], ["Si", 0.6667, 1.0, 0.5143], ["Si", 0.8333, 0.3333, 0.5143], ["Si", 0.0, 0.6667, 0.5143], ["Si", 0.0, 0.1667, 0.5143], ["C", 0.1667, 0.6667, 0.4998], ["C", 0.3333, 0.0, 0.4998], ["C", 0.1667, 0.1667, 0.4998], ["C", 0.3333, 0.5, 0.4998], ["C", 0.5, 0.8333, 0.4998], ["C", 0.5, 0.3333, 0.4998], ["C", 0.6667, 0.6667, 0.4998], ["C", 0.8333, 0.0, 0.4998], ["C", 0.6667, 0.1667, 0.4998], ["C", 0.8333, 0.5, 0.4998], ["C", 0.0, 0.8333, 0.4998], ["C", 0.0, 0.3333, 0.4998], ["Si", 0.1667, 0.6667, 0.4564], ["Si", 0.3333, 0.0, 0.4564], ["Si", 0.1667, 0.1667, 0.4564], ["Si", 0.3333, 0.5, 0.4564], ["Si", 0.5, 0.8333, 0.4564], ["Si", 0.5, 0.3333, 0.4564], ["Si", 0.6667, 0.6667, 0.4564], ["Si", 0.8333, 0.0, 0.4564], ["Si", 0.6667, 0.1667, 0.4564], ["Si", 0.8333, 0.5, 0.4564], ["Si", 0.0, 0.8333, 0.4564], ["Si", 0.0, 0.3333, 0.4564], ["C", 1.0, 0.5, 0.442], ["C", 0.1667, 0.8333, 0.442], ["C", 0.0, 0.0, 0.442], ["C", 0.1667, 0.3333, 0.442], ["C", 0.3333, 0.6667, 0.442], ["C", 0.3333, 0.1667, 0.442], ["C", 0.5, 0.5, 0.442], ["C", 0.6667, 0.8333, 0.442], ["C", 0.5, 1.0, 0.442], ["C", 0.6667, 0.3333, 0.442], ["C", 0.8333, 0.6667, 0.442], ["C", 0.8333, 0.1667, 0.442], ["Si", 1.0, 0.5, 0.3985], ["Si", 0.1667, 0.8333, 0.3985], ["Si", 0.0, 0.0, 0.3985], ["Si", 0.1667, 0.3333, 0.3985], ["Si", 0.3333, 0.6667, 0.3985], ["Si", 0.3333, 0.1667, 0.3985], ["Si", 0.5, 0.5, 0.3985], ["Si", 0.6667, 0.8333, 0.3985], ["Si", 0.5, 1.0, 0.3985], ["Si", 0.6667, 0.3333, 0.3985], ["Si", 0.8333, 0.6667, 0.3985], ["Si", 0.8333, 0.1667, 0.3985], ["C", 0.1667, 0.6667, 0.384], ["C", 0.3333, 0.0, 0.384], ["C", 0.1667, 0.1667, 0.384], ["C", 0.3333, 0.5, 0.384], ["C", 0.5, 0.8333, 0.384], ["C", 0.5, 0.3333, 0.384], ["C", 0.6667, 0.6667, 0.384], ["C", 0.8333, 0.0, 0.384], ["C", 0.6667, 0.1667, 0.384], ["C", 0.8333, 0.5, 0.384], ["C", 0.0, 0.8333, 0.384], ["C", 0.0, 0.3333, 0.384], ["H", 0.1667, 0.6667, 0.3594], ["H", 0.3333, 0.0, 0.3594], ["H", 0.1667, 0.1667, 0.3594], ["H", 0.3333, 0.5, 0.3594], ["H", 0.5, 0.8333, 0.3594], ["H", 0.5, 0.3333, 0.3594], ["H", 0.6667, 0.6667, 0.3594], ["H", 0.8333, 0.0, 0.3594], ["H", 0.6667, 0.1667, 0.3594], ["H", 0.8333, 0.5, 0.3594], ["H", 0.0, 0.8333, 0.3594], ["H", 0.0, 0.3333, 0.3594], ["Si", 0.0012, 0.5001, 0.0001], ["Si", 0.168, 0.8331, 0.0011], ["Si", 0.0001, 0.9967, 0.999], ["Si", 0.1699, 0.336, 0.9976], ["Si", 0.3335, 0.6661, 0.0001], ["Si", 0.3371, 0.1665, 0.0], ["Si", 0.5009, 0.4997, 0.0002], ["Si", 0.6628, 0.832, 0.9999], ["Si", 0.4996, 0.9999, 0.0012], ["Si", 0.6694, 0.338, 0.9998], ["Si", 0.8395, 0.6673, 0.0018], ["Si", 0.8338, 0.1668, 0.9991], ["C", 0.1676, 0.6659, 0.0144], ["C", 0.3348, 0.9996, 0.0152], ["C", 0.1673, 0.167, 0.013], ["C", 0.3346, 0.501, 0.0142], ["C", 0.4993, 0.8329, 0.0143], ["C", 0.5015, 0.3344, 0.0149], ["C", 0.669, 0.668, 0.0136], ["C", 0.8321, 0.9983, 0.0133], ["C", 0.6675, 0.1674, 0.0138], ["C", 0.8367, 0.5007, 0.0152], ["C", 0.0025, 0.8344, 0.0155], ["C", 0.0015, 0.3332, 0.0134], ["Si", 0.1666, 0.6662, 0.0579], ["Si", 0.3336, 0.0002, 0.0582], ["Si", 0.1666, 0.1669, 0.0571], ["Si", 0.3329, 0.4996, 0.0576], ["Si", 0.4998, 0.8331, 0.058], ["Si", 0.4999, 0.3332, 0.0579], ["Si", 0.667, 0.667, 0.0577], ["Si", 0.8331, 0.9995, 0.0574], ["Si", 0.6668, 0.1669, 0.0576], ["Si", 0.8341, 0.4999, 0.0582], ["Si", 0.0006, 0.8339, 0.0582], ["Si", 0.0005, 0.3333, 0.0573], ["C", 0.1667, 0.5, 0.0722], ["C", 0.3333, 0.8333, 0.0722], ["C", 0.1667, 1.0, 0.0722], ["C", 0.3333, 0.3333, 0.0722], ["C", 0.5, 0.6667, 0.0722], ["C", 0.5, 0.1667, 0.0722], ["C", 0.6667, 0.5, 0.0722], ["C", 0.8333, 0.8333, 0.0722], ["C", 0.6667, 1.0, 0.0722], ["C", 0.8333, 0.3333, 0.0722], ["C", 0.0, 0.6667, 0.0722], ["C", 0.0, 0.1667, 0.0722], ["Si", 0.1667, 0.5, 0.1158], ["Si", 0.3333, 0.8333, 0.1158], ["Si", 0.1667, 1.0, 0.1158], ["Si", 0.3333, 0.3333, 0.1158], ["Si", 0.5, 0.6667, 0.1158], ["Si", 0.5, 0.1667, 0.1158], ["Si", 0.6667, 0.5, 0.1158], ["Si", 0.8333, 0.8333, 0.1158], ["Si", 0.6667, 1.0, 0.1158], ["Si", 0.8333, 0.3333, 0.1158], ["Si", 0.0, 0.6667, 0.1158], ["Si", 0.0, 0.1667, 0.1158], ["C", 0.1667, 0.6667, 0.1303], ["C", 0.3333, 0.0, 0.1303], ["C", 0.1667, 0.1667, 0.1303], ["C", 0.3333, 0.5, 0.1303], ["C", 0.5, 0.8333, 0.1303], ["C", 0.5, 0.3333, 0.1303], ["C", 0.6667, 0.6667, 0.1303], ["C", 0.8333, 0.0, 0.1303], ["C", 0.6667, 0.1667, 0.1303], ["C", 0.8333, 0.5, 0.1303], ["C", 0.0, 0.8333, 0.1303], ["C", 0.0, 0.3333, 0.1303], ["Si", 0.1667, 0.6667, 0.1737], ["Si", 0.3333, 0.0, 0.1737], ["Si", 0.1667, 0.1667, 0.1737], ["Si", 0.3333, 0.5, 0.1737], ["Si", 0.5, 0.8333, 0.1737], ["Si", 0.5, 0.3333, 0.1737], ["Si", 0.6667, 0.6667, 0.1737], ["Si", 0.8333, 0.0, 0.1737], ["Si", 0.6667, 0.1667, 0.1737], ["Si", 0.8333, 0.5, 0.1737], ["Si", 0.0, 0.8333, 0.1737], ["Si", 0.0, 0.3333, 0.1737], ["C", 1.0, 0.5, 0.188], ["C", 0.1667, 0.8333, 0.188], ["C", 0.0, 0.0, 0.188], ["C", 0.1667, 0.3333, 0.188], ["C", 0.3333, 0.6667, 0.188], ["C", 0.3333, 0.1667, 0.188], ["C", 0.5, 0.5, 0.188], ["C", 0.6667, 0.8333, 0.188], ["C", 0.5, 1.0, 0.188], ["C", 0.6667, 0.3333, 0.188], ["C", 0.8333, 0.6667, 0.188], ["C", 0.8333, 0.1667, 0.188], ["Si", 1.0, 0.5, 0.2316], ["Si", 0.1667, 0.8333, 0.2316], ["Si", 0.0, 0.0, 0.2316], ["Si", 0.1667, 0.3333, 0.2316], ["Si", 0.3333, 0.6667, 0.2316], ["Si", 0.3333, 0.1667, 0.2316], ["Si", 0.5, 0.5, 0.2316], ["Si", 0.6667, 0.8333, 0.2316], ["Si", 0.5, 1.0, 0.2316], ["Si", 0.6667, 0.3333, 0.2316], ["Si", 0.8333, 0.6667, 0.2316], ["Si", 0.8333, 0.1667, 0.2316], ["C", 0.1667, 0.6667, 0.2461], ["C", 0.3333, 0.0, 0.2461], ["C", 0.1667, 0.1667, 0.2461], ["C", 0.3333, 0.5, 0.2461], ["C", 0.5, 0.8333, 0.2461], ["C", 0.5, 0.3333, 0.2461], ["C", 0.6667, 0.6667, 0.2461], ["C", 0.8333, 0.0, 0.2461], ["C", 0.6667, 0.1667, 0.2461], ["C", 0.8333, 0.5, 0.2461], ["C", 0.0, 0.8333, 0.2461], ["C", 0.0, 0.3333, 0.2461], ["H", 0.1667, 0.6667, 0.2707], ["H", 0.3333, 0.0, 0.2707], ["H", 0.1667, 0.1667, 0.2707], ["H", 0.3333, 0.5, 0.2707], ["H", 0.5, 0.8333, 0.2707], ["H", 0.5, 0.3333, 0.2707], ["H", 0.6667, 0.6667, 0.2707], ["H", 0.8333, 0.0, 0.2707], ["H", 0.6667, 0.1667, 0.2707], ["H", 0.8333, 0.5, 0.2707], ["H", 0.0, 0.8333, 0.2707], ["H", 0.0, 0.3333, 0.2707], ["O", 0.3416, 0.9897, 0.7215], ["Hf", 0.6994, 0.1736, 0.8646], ["O", 0.8128, 0.1615, 0.6679], ["Hf", 0.9257, 0.1067, 0.7036], ["O", 0.4865, 0.8095, 0.8235], ["Hf", 0.1959, 0.0255, 0.7004], ["N", 0.0489, 0.3402, 0.9006], ["O", 0.3491, 0.2334, 0.7226], ["N", 0.6819, 0.3526, 0.9612], ["O", 0.1633, 0.1615, 0.9109], ["O", 0.0876, 0.0957, 0.726], ["O", 0.0408, 0.8278, 0.719], ["Hf", 0.1271, 0.9827, 0.813], ["O", 0.945, 0.9629, 0.8361], ["O", 0.342, 0.1761, 0.6664], ["N", 0.7397, 0.6188, 0.91], ["Hf", 0.3605, 0.3434, 0.9348], ["Hf", 0.11, 0.4799, 0.7023], ["N", 0.3795, 0.4512, 0.8929], ["O", 0.2142, 0.456, 0.7823], ["O", 0.3338, 0.6719, 0.9618], ["O", 0.5943, 0.5486, 0.7158], ["N", 0.9929, 0.9824, 0.9589], ["O", 0.7478, 0.3171, 0.9049], ["O", 0.2609, 0.7265, 0.778], ["Hf", 0.3585, 0.0628, 0.8684], ["O", 0.2508, 0.1525, 0.8506], ["O", 0.5246, 0.1056, 0.8397], ["Al", 0.1922, 0.7406, 0.8761], ["O", 0.7732, 0.9632, 0.7887], ["O", 0.4789, 0.4897, 0.6653], ["N", 0.0215, 0.2945, 0.7306], ["O", 0.4132, 0.3542, 0.7706], ["O", 0.09, 0.1337, 0.7888], ["Hf", 0.1943, 0.2775, 0.7538], ["O", 0.8196, 0.6574, 0.6678], ["O", 0.2121, 0.9034, 0.9002], ["O", 0.496, 0.4966, 0.9628], ["Hf", 0.4933, 0.6606, 0.6965], ["N", 0.5369, 0.6954, 0.7686], ["Al", 0.6596, 0.1633, 0.689], ["Hf", 0.5643, 0.1812, 0.9324], ["O", 0.0089, 0.0061, 0.6697], ["O", 0.9421, 0.4877, 0.7289], ["N", 0.2372, 0.8754, 0.8424], ["O", 0.9995, 0.4961, 0.6671], ["Hf", 0.9787, 0.1606, 0.9312], ["O", 0.6085, 0.2557, 0.7186], ["Hf", 0.3833, 0.9009, 0.8057], ["Hf", 0.4656, 0.1737, 0.7583], ["Hf", 0.6049, 0.5332, 0.7645], ["O", 0.499, 0.9946, 0.9624], ["O", 0.8535, 0.6701, 0.9641], ["Hf", 0.0469, 0.69, 0.7529], ["O", 0.4774, 0.8227, 0.7176], ["O", 0.0246, 0.5862, 0.9034], ["N", 0.3473, 0.1617, 0.9604], ["Al", 0.8195, 0.9344, 0.8659], ["O", 0.3129, 0.5196, 0.7254], ["N", 0.1765, 0.3467, 0.9573], ["N", 0.7834, 0.8965, 0.7206], ["O", 0.1938, 0.6886, 0.7193], ["Hf", 0.6465, 0.7818, 0.8109], ["O", 0.0069, 0.5074, 0.9614], ["O", 0.1382, 0.5735, 0.8527], ["O", 0.697, 0.6135, 0.8064], ["O", 0.5371, 0.0251, 0.7708], ["Hf", 0.0641, 0.4455, 0.813], ["O", 0.1422, 0.3347, 0.6699], ["Hf", 0.8326, 0.7412, 0.7097], ["O", 0.3314, 0.6671, 0.6691], ["O", 0.6203, 0.4183, 0.8517], ["Hf", 0.8328, 0.3114, 0.7533], ["Al", 0.9857, 0.4426, 0.876], ["O", 0.8384, 0.1633, 0.9615], ["Hf", 0.1948, 0.2886, 0.8723], ["N", 0.5494, 0.0204, 0.9011], ["Al", 0.9287, 0.1144, 0.8115], ["Hf", 0.1793, 0.995, 0.9372], ["Hf", 0.4872, 0.8516, 0.9292], ["Hf", 0.6448, 0.9231, 0.7487], ["O", 0.0474, 0.8184, 0.7865], ["O", 0.7848, 0.0626, 0.8469], ["O", 0.6522, 0.3106, 0.6654], ["Hf", 0.1654, 0.5238, 0.9315], ["O", 0.6441, 0.823, 0.9602], ["O", 0.0734, 0.2805, 0.8363], ["O", 0.5084, 0.0071, 0.6695], ["O", 0.2066, 0.8607, 0.6691], ["O", 0.4371, 0.2192, 0.9051], ["Al", 0.3341, 0.8434, 0.6985], ["Hf", 0.7998, 0.8044, 0.9366], ["O", 0.3208, 0.0578, 0.7906], ["O", 0.8194, 0.6357, 0.7486], ["Hf", 0.7581, 0.4554, 0.8158], ["O", 0.6396, 0.7961, 0.6665], ["N", 0.8567, 0.369, 0.8446], ["Hf", 0.8286, 0.5067, 0.9317], ["O", 0.1707, 0.8404, 0.9637], ["N", 0.8432, 0.966, 0.9066], ["O", 0.7407, 0.1234, 0.7235], ["O", 0.3089, 0.7118, 0.9048], ["Al", 0.3349, 0.6192, 0.762], ["O", 0.9066, 0.2534, 0.7908], ["Hf", 0.5935, 0.5525, 0.876], ["O", 0.9537, 0.5233, 0.789], ["O", 0.6719, 0.7541, 0.8584], ["N", 0.6606, 0.3417, 0.778], ["Hf", 0.5083, 0.3455, 0.6926]]}, "definitions": "The barrier for holes is the channel's valence edge less the insulator's, and that for electrons is the insulator's conduction edge less the channel's. By our own rule, the glass's valence edge passes over one filled level for every 20 anions, which in oxides usually puts it 0.2 to 0.7 eV under the highest, and with nitrogen can put it further. Its conduction edge passes over up to as many empty levels that are spread over fewer than ten atoms.", "run_times": ["r²SCAN and HSE06 on the channel's crystal (8 atoms): 8 s on 16 vCPUs (Intel Xeon).", "melt, quench and vibrations of the glass with PET-MAD, 6 runs (109 atoms): 2,021 to 3,197 s each on 4 vCPUs (AMD EPYC).", "r²SCAN relaxation of the glass in the DFT code, 6 runs (109 atoms): 165 to 440 s each on 16 vCPUs (AMD EPYC).", "levels of the glass in the DFT code, once with HSE06 and twice with dielectric-dependent PBE0, 6 runs (109 atoms): 573 to 859 s each on 16 vCPUs (AMD EPYC, Intel Xeon).", "melt and quench of the insulator on the channel with PET-MAD, 10 runs (277 atoms): 1,428 to 2,569 s each on 16 vCPUs (AMD EPYC).", "r²SCAN relaxation of the stack in the DFT code, 10 runs (373 atoms): 226 to 657 s each on 16 vCPUs (AMD EPYC, Intel Xeon)."]}